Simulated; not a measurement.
{"formula": "MgHfN2", "space_group": "R-3m", "property": "large polarons", "method": {"name": "r²SCAN, by Fröhlich's model and Feynman's solution of it, from the band masses, the Born charges and the vibrations at Γ", "program": "dft", "known_error": "In our tests on six simple semiconductors and halides, the electrons' coupling lay within 20% of the value that follows from measurements in five (listed by Devreese, arXiv:cond-mat/0004497) and was half of it in CuCl (whose measured phonon we took from memory), and holes, edges of d or f bands and compounds of Pb, Bi or Po weren't tested."}, "notes": ["Spin–orbit coupling is left out. Where an edge is made of the levels of Hf, other than s levels, it can change that carrier's mass severalfold, and the other values change with the mass.", "Masses are in electron masses, at the polar phonons' energy from each band edge, and α is the Fröhlich coupling. The model leaves out short-range forces, which can trap a carrier whatever its α.", "Here k is in the reciprocal vectors of the cell that is given.", "The remaining notes are on the crystal's structure and ground state.", "The gap in r²SCAN is typically 20 to 30% too narrow, by our tests."], "structure": {"cell": {"a": 3.182, "c": 15.351}, "sites": [["Mg", "3a", 0, 0, 0], ["Hf", "3b", 0, 0, 0.5], ["N", "6c", 0, 0, 0.2456]], "relaxed_in": "r²SCAN", "starting_structure": "a calculated one from the Alexandria database"}, "values": {"electron_frohlich_coupling": 0.993, "electron_polaron_binding_meV": 79, "electron_polaron_mass_m_e": 0.46, "hole_frohlich_coupling": null, "hole_polaron_binding_meV": null, "hole_polaron_mass_m_e": null, "mean_longitudinal_polar_phonon_meV": 79}, "ground_state": {"method": "r²SCAN", "program": "dft", "energy_above_hull_meV_per_atom": 13, "magnetic_order": "none"}, "notes_on_the_results": {"notes": ["ε∞ is 7.18 and ε₀ is 43.2, and 1/ε∞ − 1/ε₀, as a mean over directions, is 0.116. The longitudinal polar modes that screen most lie at about 83 meV.", "Electrons, at the zone-boundary point k = (0, 0.5, 1): the conductivity mass is 0.37, and α uses ⟨√m⟩² = 0.42. Summed over the polar modes, α is 0.99, and with a mean phonon of 79 meV the length √(ħ/2mω) is 10.8 Å. The polaron is bound by 79.2 meV, and its mass is 0.46. With the band's anisotropy, the coupling adds to the polaron's mass, to first order, as α = 1.15 would in a round band. By direction and band, the masses run from about 0.25 to 1.5 or more, so one mass stands for them only roughly.", "Holes, at Γ: the conductivity mass is 0.89, and α uses ⟨√m⟩² = 0.84, over 2 bands. Summed over the polar modes, α is 1.41, and with a mean phonon of 79 meV the length √(ħ/2mω) is 7.6 Å. The polaron is bound by 113 meV, and its mass is 1.2. With the band's anisotropy, the coupling adds to the polaron's mass, to first order, as α = 1.58 would in a round band. By direction and band, the masses run from about 0.22 to 5.4 or more, so one mass stands for them only roughly. The band is no ellipsoid, and by a rough estimate its warping could change the polaron's mass by a tenth to a fifth. None of these numbers for the holes counts as a value, since in some directions their band turns back short of the energy at which its mass is fitted, so that the fitted masses jump from one direction to the next.", "Each band within 0.12 eV of an edge is calculated out to 0.4 Å⁻¹ from it, and interpolated smoothly between the calculated directions. The conductivity mass is from the carriers' mean squared speed in those bands, by Boltzmann's weights. Their kT is set to two fifths of the phonons' energy, so that a parabolic band's current would be carried at that energy.", "For the coupling and the range of masses, a band is taken as a parabola in each direction, which understates α and the polaron's mass where it flattens further out. Where it doesn't reach the phonons' energy, the parabola is fitted where it comes nearest to that, and is rough. In the coupling, a split-off band counts by its Boltzmann factor at 300 K, or is left out if it's over 0.04 eV away and flat in some direction. A polaron's mass is the conductivity mass times the factor that Feynman's whole solution gives for the ellipsoid that best fits its band.", "The remaining notes are on the crystal's structure and ground state.", "The crystal lies 13 meV per atom above another structure of this formula, one built by analogy with a form of MgZrN₂, in space group I4_1/amd."]}, "run_times": {"this_property": ["r²SCAN DFPT Γ-point phonons, permittivity and Born charges with their ground state (4 atoms, 432 k-points, further k-points of its own for the field's response): 51 s on 4 vCPUs (AMD EPYC).", "r²SCAN single point with band energies, 2 runs (4 atoms, 196 k-points): 6 s (bands at 98 k-points) and 6 s (bands at 56 k-points) on 4 vCPUs (AMD EPYC).", "Together these used 4.2 vCPU-minutes."]}}